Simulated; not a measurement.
{"formula": "Ni5Ge2", "space_group": "C2/c", "property": "orbital make-up of the electronic states", "method": {"name": "r²SCAN, with Löwdin's projections of the states", "program": "our DFT code", "known_error": "In our tests on 61 crystals, our DFT code and VASP agreed within 0.05 eV on a centre and 1 point on a share nine times in ten, but another choice of orbitals often changes a share by 10 to 60% of itself, and typically moves a centre by 0.1 eV, or by 0.3 for an early metal's d and 0.7 for a metal's p."}, "notes": ["Our DFT code projects the states on free atoms' orbitals, made orthogonal by Löwdin's method, and our own script averages over energy, so counts and shares are approximate.", "A shell's centre is the mean energy of the middle 80% of its filled states, over all its element's atoms, and its marks are the means around their 10% and 90% points. Its count includes its share of the bonds, so a formally empty shell has one too.", "Energies are from the Fermi level, and states are counted down to −12 eV, or −17 for Ge 4s and Ge 4p. A shell may have gaps between its marks, so its centre is a mean and needn't be a level. Weight in a distant band can pull a mark far out, and the centre too.", "Densities of states are of both spins, and are converged to about 5%, except beside narrow peaks and in dips. Those at the Fermi level are averaged over about 0.1 eV, so beside a steep edge they take in its tail.", "The rest of the states lies in shells that aren't named, such as most elements' outer s, or in no orbital, as between the atoms. Most metals' empty p shells aren't projected on, so their neighbours' counts and shares take in part of that weight.", "The remaining notes are on the crystal's structure and ground state.", "Another structure of this formula, one from the Materials Project in space group P6_3cm, lies 90 meV per atom below the crystal."], "structure": {"cell": {"a": 11.539, "b": 4.23, "c": 6.571, "beta": 95.5}, "sites": [["Ni", "4e", 0, 0.2181, 0.25], ["Ni", "8f", 0.1298, 0.1878, 0.955], ["Ni", "8f", 0.2131, 0.326, 0.3149], ["Ge", "8f", 0.0912, 0.3023, 0.6008]], "relaxed_in": "r²SCAN", "starting_structure": "a calculated one from the Alexandria database"}, "values": {"filled_shells": {"Ni 3d": {"electrons_per_atom": 8.9, "centre_eV": -1.96, "lower_mark_eV": -3.9, "upper_mark_eV": -0.6}, "Ge 4s": {"electrons_per_atom": 1.4, "centre_eV": -10.03, "lower_mark_eV": -12.2, "upper_mark_eV": -4.7}, "Ge 4p": {"electrons_per_atom": 3.1, "centre_eV": -4.87, "lower_mark_eV": -7.8, "upper_mark_eV": -1.9}}, "states_at_the_fermi_level_per_eV_per_atom": 0.65, "mean_states_per_eV_per_atom_in_ranges_from_the_fermi_level": {"−1.5 to 0 eV": 1.76, "−0.3 to 0 eV": 0.87, "0 to 0.3 eV": 0.53, "0 to 1.5 eV": 0.41}, "shares_at_the_fermi_level_percent": {"Ni 3d": 79, "Ge 4p": 12, "Ge 4s": 3, "the rest": 6}, "states_at_the_fermi_level_per_eV_per_atom_of_its_element": {"Ni 3d": 0.72, "Ge 4s": 0.065, "Ge 4p": 0.26}}, "ground_state": {"method": "r²SCAN", "program": "our DFT code", "energy_above_hull_meV_per_atom": 105, "magnetic_order": "none"}, "notes_on_the_results": {"notes": ["Within 1.5 eV of the Fermi level the density of states, per eV and atom and averaged over about 0.1 eV, is highest (2.48) at −0.85 eV. Within 1.5 eV of the Fermi level it is lowest (0.28) at the upper end of that range."]}, "run_times": {"this_property": ["Our DFT code, r²SCAN single point with density of states (14 atoms, 486 k-points, 2,890-point k-mesh for the density of states): 1.9 min on 16 vCPUs (Intel Xeon)."]}}